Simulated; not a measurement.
{"series": "Rh(PF3)*, on the clean faces of conductors", "what_changes": "the face", "about": "These values are gathered from the members' own records, and the series may have further members that aren't given here. A pair of members is compared in the methods that have both. The methods disagree on it if two put it in opposite orders, each by more than any stated margin, and it's otherwise too close to tell if one is within that margin. Signs are counted likewise. A percentage is null where the mean size is within the margin. Agreement between methods doesn't show that they're right.", "quantities": [{"quantity": "the energy of Rh(solid) + 3 HF(g) + PH3(g) → Rh(PF3)* + 3 H2(g), in eV", "methods_and_checks": ["Plane-wave PAW DFT. rev-vdW-DF2 made the structures and vibrations, from starts that learned potentials proposed, and r²SCAN+rVV10, optB88-vdW and RPBE are single points on those structures. optB88-vdW is close kin to rev-vdW-DF2, so their agreement shows little, and RPBE has no dispersion, so it binds large fragments too weakly. A star marks what is adsorbed. Each fragment is alone in its cell on a clean face, where a film that grows is crowded and rough. Energies are electronic, with no zero-point energy unless they say so. Against 9 binding energies of H, O and small molecules on Ru, Rh and Ir, derived from measurements, the mean absolute error was 0.33 eV (29% of the mean size) in rev-vdW-DF2, 0.49 (43%) in r²SCAN+rVV10, 0.33 (29%) in optB88-vdW and 0.29 (25%) in RPBE. In rev-vdW-DF2, all of them were too strong. RPBE's error is mostly that of NH₃ and two alkanes, which it binds too weakly or not at all. In rev-vdW-DF2, 7 differences between them of over 0.2 eV (0.61 on average) were 25% off, and 100% had the right sign. So rev-vdW-DF2 missed our pass mark (0.2 eV and 25%, with differences under 50% off and 85% right in sign). Trends between faces are barely tested. No measured case had a halogen, a precursor or a large ligand, or was on Mo or a compound. In all 26 whole reactions that were checked against tabulated enthalpies (of metal halides, carbonyls and RuO₄), all four methods put the way from the gaseous precursor to the film too far uphill, by a mean 1.6 to 1.9 eV a molecule (47% to 57% of the mean size). Their spread doesn't show this error, and how it's shared among the steps is unknown."], "members": [{"member": "MnP-type RhSi(011)", "rev-vdW-DF2": -2.56, "r²SCAN+rVV10": -2.84, "optB88-vdW": -2.75, "RPBE": -1.81}, {"member": "Rh(100)", "note": "It has a ligand that touches its Rh only by another atom than the usual P, which is 3.16 Å away.", "rev-vdW-DF2": -2.3, "r²SCAN+rVV10": -2.8, "optB88-vdW": -2.47, "RPBE": -1.29}, {"member": "Rh(111)", "note": "In DFT 1 of its 6 starts didn't stay whole, and the lowest of those became Rh* + PF3*, so this minimum may be a high and short-lived one, whose energy is no guide to how strongly the face binds it.", "rev-vdW-DF2": -1.58, "r²SCAN+rVV10": -1.91, "optB88-vdW": -1.81, "RPBE": -0.93}, {"member": "Rh(211)", "note": "In DFT 1 of its 6 starts didn't stay whole, and the lowest of those became Rh* + PF3*, so this minimum may be a high and short-lived one, whose energy is no guide to how strongly the face binds it.", "rev-vdW-DF2": -2.78, "r²SCAN+rVV10": -3.18, "optB88-vdW": -2.96, "RPBE": -1.95}, {"member": "RhAl(110)", "rev-vdW-DF2": -2.15, "r²SCAN+rVV10": -2.46, "optB88-vdW": -2.39, "RPBE": -1.52}], "agreement": {"margin": 0.05, "all methods but RPBE": {"on_each_member's_sign": {"agree": 5, "disagree": 0}, "on_each_pair's_order": {"agree": 9, "disagree": 0, "too_close_to_tell": 1}}, "all methods": {"on_each_member's_sign": {"agree": 5, "disagree": 0}, "on_each_pair's_order": {"agree": 8, "disagree": 1, "too_close_to_tell": 1}}, "r²SCAN+rVV10 against rev-vdW-DF2": {"on_each_member's_sign": {"agree": 5, "disagree": 0}, "on_each_pair's_order": {"agree": 9, "disagree": 0, "too_close_to_tell": 1}, "mean_difference": -0.364, "mean_absolute_difference_as_percent_of_the_mean_size": 16.0, "mean_absolute_difference_in_changes_between_members_as_percent_of_their_mean_size": 18.9}, "optB88-vdW against rev-vdW-DF2": {"on_each_member's_sign": {"agree": 5, "disagree": 0}, "on_each_pair's_order": {"agree": 10, "disagree": 0}, "mean_difference": -0.202, "mean_absolute_difference_as_percent_of_the_mean_size": 8.9, "mean_absolute_difference_in_changes_between_members_as_percent_of_their_mean_size": 6.8}, "RPBE against rev-vdW-DF2": {"on_each_member's_sign": {"agree": 5, "disagree": 0}, "on_each_pair's_order": {"agree": 9, "disagree": 1}, "mean_difference": 0.774, "mean_absolute_difference_as_percent_of_the_mean_size": 34.0, "mean_absolute_difference_in_changes_between_members_as_percent_of_their_mean_size": 33.5}}}]}